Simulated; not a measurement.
{"formula": "MgCdSe2", "space_group": "P-4m2", "property": "Seebeck coefficient against doping and temperature", "of": {"carriers": "electrons"}, "method": {"name": "Boltzmann equation at a constant relaxation time, on HSE06's bands with spin–orbit coupling, as our own script fitted them to its levels and r²SCAN's", "program": "The DFT code and BoltzTraP2 26.3.1"}, "notes": ["BoltzTraP2 interpolated the bands from 166 k-points that symmetry leaves distinct, and misses further points near the edges by about 1 meV.", "Each mass is that of one parabolic band with as many electrons and the same conductivity or Seebeck coefficient.", "The values without an axis are for grains of all orientations side by side.", "While one sign of carrier conducts, the coefficient depends on how the relaxation time changes with energy, and not on its length. The second set of values has scattering in proportion to the density of states, which in doped crystals missed measurements by more, nearly always falling short, and sometimes had the wrong sign.", "The highest power factor is sought among the dopings of 10¹⁷ to 10²¹ per cm³ that give the coefficient the carriers' own sign, and leave the Fermi level within 0.5 eV of the gap.", "Doping only moves the Fermi level in the static crystal's bands, which is crude at 10²¹ per cm³. Phonon drag and polarons are left out, and whether the crystal can be so doped or so heated isn't calculated.", "The remaining notes are on the crystal's structure and ground state.", "The gap in r²SCAN+rVV10 is typically 20 to 30% too narrow, by our tests."], "caution": "Some of these results are doubtful; see the notes after them.", "structure": {"cell": {"a": 4.263, "c": 5.982}, "sites": [["Mg", "1a", 0, 0, 0], ["Cd", "1c", 0.5, 0.5, 0.5], ["Se", "2g", 0, 0.5, 0.2389]], "relaxed_in": "r²SCAN+rVV10", "starting_structure": "a calculated one, made by putting other elements into a structure from the Materials Project or the Crystallography Open Database and relaxing it with the learned potential PET-OMat"}, "values": {"net_doping_per_cm3": [1e+18, 1e+19, 1e+20, 1e+21], "seebeck_coefficient_microvolt_per_K": {"300 K": [-268, -103, -27, null], "600 K": [-358, -174, -53, null], "900 K": [-413, -223, -78, null]}, "seebeck_coefficient_with_scattering_by_density_of_states_microvolt_per_K": {"300 K": [-219, -69, -11, null], "600 K": [-306, -127, -23, null], "900 K": [-357, -170, -37, null]}, "seebeck_coefficient_by_axis_microvolt_per_K": {"a": {"300 K": [-268, -103, -27, null], "600 K": [-358, -173, -53, null], "900 K": [-413, -222, -78, null]}, "c": {"300 K": [-268, -104, -27, null], "600 K": [-359, -174, -54, null], "900 K": [-414, -223, -79, null]}}, "conductivity_over_relaxation_time_1e18_per_ohm_m_s": {"300 K": [0.16, 1.5, 12, null], "600 K": [0.15, 1.5, 12, null], "900 K": [0.14, 1.4, 12, null]}, "conductivity_over_relaxation_time_by_axis_1e18_per_ohm_m_s": {"a": {"300 K": [0.16, 1.6, 12, null], "600 K": [0.15, 1.5, 12, null], "900 K": [0.15, 1.4, 12, null]}, "c": {"300 K": [0.15, 1.4, 12, null], "600 K": [0.14, 1.4, 11, null], "900 K": [0.14, 1.3, 11, null]}}, "fermi_level_above_the_conduction_band_bottom_eV": {"300 K": [-0.01, 0.09, 0.4, null], "600 K": [-0.08, 0.06, 0.39, null], "900 K": [-0.18, 0.02, 0.38, null]}, "conductivity_mass_in_electron_masses": {"300 K": [0.18, 0.18, 0.23, null], "600 K": [0.19, 0.19, 0.23, null], "900 K": [0.2, 0.2, 0.24, null]}, "seebeck_mass_in_electron_masses": {"300 K": [0.17, 0.17, 0.19, null], "600 K": [0.17, 0.18, 0.19, null], "900 K": [0.18, 0.18, 0.2, null]}, "highest_power_factor_over_relaxation_time_1e10_W_per_m_K2_s": {"300 K": 1.7, "600 K": 4.6, "900 K": 8.2}, "doping_at_that_power_factor_per_cm3": {"300 K": 6e+18, "600 K": 2e+19, "900 K": 3e+19}, "seebeck_coefficient_at_that_power_factor_microvolt_per_K": {"300 K": -133, "600 K": -134, "900 K": -135}, "gap_of_these_bands_eV": 2.36}, "ground_state": {"method": "r²SCAN+rVV10", "program": "dft", "energy_above_hull_meV_per_atom": 14, "magnetic_order": "none"}, "notes_on_the_results": {"notes": ["The bands are r²SCAN's, corrected by a fit to HSE06's own levels at 60 k-points. Near the edges the fit misses a point that is left out of it by about 1 meV, on average.", "The bands have a gap of 2.36 eV, against a gap of 1.98 eV in r²SCAN with spin–orbit coupling.", "Within 0.3 eV of their bottom, the conduction bands have minima at Γ (one valley).", "A null Seebeck coefficient at one doping is where the Fermi level would lie over 0.5 eV beyond the gap, which wasn't calculated."], "on_the_method": {"known_error": "In our only tests with gaps over 1 eV in r²SCAN, on three oxides and TiCoSb, whose gaps reach 2.2 eV, it fell short of all 14 measured coefficients, typically by a third."}}, "run_times": {"this_property": ["r²SCAN single point, 2 runs (4 atoms): 6 s (96 k-points) and 6 s (360 k-points) on 4 vCPUs.", "r²SCAN single point with band energies, 2 runs (4 atoms, 96 k-points): 7 s (bands at 78 k-points) and 9 s (bands at 3 k-points) on 4 vCPUs (Intel Xeon).", "r²SCAN+SOC single point with band energies, 6 runs (4 atoms, 96 k-points): from 9 s (bands at 1 k-point) to 20 s (bands at 48 k-points) on 4 vCPUs (AMD EPYC), summing to 80 s.", "r²SCAN+SOC single point with band energies (4 atoms, 96 k-points, bands at 87 k-points): 15 s on 16 vCPUs (AMD EPYC).", "Gaussian-process model of a hybrid's correction to the bands, 3 runs: 1 to 2 s each on 4 vCPUs (AMD EPYC), summing to 4 s.", "HSE06+SOC single point with band energies, 2 runs (4 atoms, 54 k-points, light settings): 46 s (bands at 20 k-points) and 91 s (bands at 28 k-points) on 16 vCPUs (AMD EPYC).", "BoltzTraP2, band interpolation and Boltzmann transport (4 atoms, 10 bands, 166 irreducible k-points): 13 s on 4 vCPUs (AMD EPYC).", "BoltzTraP2, band interpolation and search for valleys (4 atoms, 10 bands, 166 irreducible k-points): 9 s on 4 vCPUs (AMD EPYC).", "Together these used 49 vCPU-minutes."]}}